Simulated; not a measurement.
{"formula": "Y8Cu2S", "space_group": "C2/m", "property": "altermagnetism and spin splitting", "method": {"name": "r²SCAN", "program": "dft", "known_error": "Its classing of a given order agreed with a second analysis for all 137 antiferromagnets in our tests, so it is as sure as the calculated order and structure."}, "notes": ["The remaining notes are on the crystal's structure and ground state.", "r²SCAN can give a metal moments that are too large, or that the real one lacks, and can choose the wrong order."], "caution": "The crystal's structure or ground state is in some doubt; see the notes after the results.", "structure": {"cell": {"a": 18.03, "b": 3.738, "c": 9.019, "beta": 95.76}, "sites": [["Y", "4i", 0.0954, 0, 0.5497], ["Y", "4i", 0.1544, 0, 0.9858], ["Y", "4i", 0.2828, 0, 0.6705], ["Y", "4i", 0.4829, 0, 0.781], ["Cu", "4i", 0.3276, 0, 0.2464], ["S", "2a", 0, 0, 0]], "relaxed_in": "r²SCAN", "starting_structure": "a calculated one from the Alexandria database"}, "values": {"is_altermagnet": false, "largest_spin_moment_within_a_sphere_μB": 0.18}, "ground_state": {"method": "r²SCAN", "program": "dft", "energy_above_hull_meV_per_atom": 44, "magnetic_order": "antiferromagnetic", "kind_of_order_is_decided_in_this_method": false}, "notes_on_the_results": {"notes": ["In the calculated order, spins are opposed in all of the Y1–Y3 pairs at 3.45 Å and in none of the Y1–Y1 pairs at 3.47 Å. An element's sites are numbered as they come in the structure. The real crystal's pattern can be another.", "It isn't an altermagnet, since a translation takes one spin's atoms to the other's, which makes the two spins' bands the same at every k-point. None of the orders that were searched is one.", "The remaining notes are on the crystal's structure and ground state.", "The magnetic order is undecided, since the lowest states are too close to rank with confidence."]}}